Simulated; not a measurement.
{"title": "HF turning OH into H₂O, with a second HF as the proton's relay, on hydroxylated α-Al₂O₃(1-102), with 4.1 terminal OH and 4.1 bridging OH per nm²", "sort": "an anion's removal by an acid", "process": "chemical etching, by neutral molecules or atoms in a vacuum, with no ions, light or solvent", "equation": "*Al + *OH + HF(g) + HF(g) → *Al–F + HF(g) + H₂O(g)", "notation": "A star marks an atom that is bound to the rest of the solid, a dot a dangling bond, and (g) one molecule or atom in the gas.", "surface": "hydroxylated α-Al₂O₃(1-102), with 4.1 terminal OH and 4.1 bridging OH per nm².", "molecules": ["HF, hydrogen fluoride"], "series": [{"series": "A molecule parts over two of the surface's atoms (the etchant: HF; the surface: hydroxylated α-Al₂O₃(1-102), with 4.1 terminal OH and 4.1 bridging OH per nm²; the atoms to which its halves are drawn: Al and OH)", "what_changes": "the proton's relay", "here": "HF"}, {"series": "A molecule parts over two of the surface's atoms (the etchant: HF; the proton's relay: HF; the atoms to which its halves are drawn: a cation and OH)", "what_changes": "the surface and its site", "here": "hydroxylated α-Al₂O₃(1-102), with 4.1 terminal OH and 4.1 bridging OH per nm²; Al and OH"}], "method": {"slab": "The slab was cut from the bulk crystal, with 3 layers of five planes, of which the lowest is held. Water was split on it, at places that were sought with the learned potential PET-MAD and ranked in r²SCAN+rVV10. Its back has the same ending, which is held too. For this record DFT relaxed all but the 65 held atoms of the slab's 180 (Al₆₀H₂₀O₁₀₀), in a periodic cell of 10.80 by 11.29 Å at 87° (1.22 nm²) that is 27.5 Å high. The cell's sides and the held atoms' places were set beforehand, with our DFT code, another plane-wave PAW code.", "dft": "Plane-wave PAW DFT in VASP 6.6.1, with a cutoff of 500 eV, the Γ point alone, Gaussian smearing of 0.01 eV and a dipole correction. Each gas is one molecule in a box, at the same cutoff. The PAW datasets are VASP's Al, F_GW_new, H_GW and O_GW_new, whose projectors are applied in real space on slabs. Structures were converged on r²SCAN+rVV10's own forces, to 0.03 eV/Å unless a doubt says otherwise, by our optimiser, in which a learned potential only chooses the next point. Each energy is then a single point from a fresh start, with its total moment held at a whole number. Where a closed shell on a slab had orbitals that polarise easily, or a narrow gap, a start with opposed moments was tried too, and a triplet if that won, if the gap was narrow or, in r²SCAN+rVV10, if one atom had filled and empty levels close together. A molecule with a small gap was tried at other total moments. Other methods began from r²SCAN+rVV10's moments, and on a slab kept an open shell's total. The lowest state is given, and that search can miss a lower one. The values in HSE06-D3(BJ), rev-vdW-DF2 and RPBE are such single points on r²SCAN+rVV10's structures, and not those methods' own minima or saddles. RPBE has no dispersion term, so can put a state that dispersion binds, as it does a large adsorbed molecule, far too high. Short launches in RPBE start each run, seed its spins, and print the charges of r²SCAN+rVV10's orbitals, which they then hold still. Their energies and forces, of which VASP can warn, aren't used. HSE06's exact exchange is on VASP's coarser grid (PRECFOCK = Fast), which by an estimate puts about 1% of such cases off by 0.02 to 0.05 eV, or over 10% of a small value.", "search": "Paths were searched with the potential PET-MAD (PET-MAD-S 1.6, learned from r²SCAN without spin), with D3(BJ) added. From 9 choices of reacting atoms it relaxed 204 poses with the bonds half made, tried to climb from 29 of them to saddles, and drove the bonds from 16 other starts, and found 15 paths, repeats included. The choices were of these sorts: over two bonded atoms; over two atoms that aren't bonded. 4 of the lowest paths were then tried in DFT. The record gives one that runs downhill from the gas if there is one, and otherwise the lowest, preferring those without side reactions. Each saddle has a negative curvature in DFT, and was followed down on both sides. A lower path, or another reaction altogether, may exist. Any barrier between the gas and the path's start wasn't searched for in DFT. Beside those counts, a second search from 40 new starts, with another learned potential, offered DFT no further path. The lowest product was also sought by a second search, from new starts.", "zero_point_terms": "They are harmonic, from the vibrations of 13 atoms at and around the reacting bonds, with all the others held. DFT's are from central differences of 0.03 Å, which soften the turning of an X–H, so that a free H₂'s or HF's reads up to about 200i cm⁻¹. "}, "known_errors": ["This sort of step hasn't been checked against measurements. Where 17 saddles from the same search were set against experiments, mostly for small molecules on silicon and metals, r²SCAN+rVV10's energy from the gas was off by 0.38 eV on average (70% of their mean size), and too low in 16. These checks, and any counts of repeated searches, are from calculations in our DFT code, another code. The quickest 26 of 28 steps that were searched afresh in both codes had the same sort of outcome, though in one a search found only a part of the path. Their r²SCAN+rVV10 barriers and other energies differed by a mean 0.018 eV (under 2%), and by at most 0.05 eV but for two reaction energies (0.13 and 0.28 eV), whose searches probably found different products. The other 2 weren't compared.", "In a random 44 steps with a whole barrier, a harder search from another seed moved that by a mean 0.04 eV (3%), and lowered no highest saddle by over 0.05 eV, but in two it found only a barrier 0.3 or 0.5 eV (5 or 48%) higher. Of eight with a partial or stray path, it lowered one by 1.05 eV (75% of those barriers' mean). Of 11 with no barrier, it gave a saddle in one. ", "Energies are electronic ones, extrapolated to no smearing, with no zero-point, thermal or entropy terms and no spin–orbit coupling. They hold for this slab and coverage, and the slab's size wasn't varied for this case."], "doubts": ["Some of these results are doubtful; see the notes after them."], "reacting_bonds": {"mechanism_searched": "The molecule's F goes to Al. Its H goes to OH, which leaves as H₂O. The proton goes by way of a second HF, which takes it and gives up one of its own.", "site_and_mechanism": "over two bonded atoms", "bonds_to_form": ["Al151–F181", "F183–H182", "O173–H184"], "bonds_to_break": ["F181–H182", "F183–H184"], "bonds_free_to_break_or_stay": ["O173–Al151"]}, "outcome": "One saddle was found on the path. The step's largest rise is from the path's end to the products apart.", "values": [{"quantity": "barrier, for a later part of the step", "definition": "The energy of the saddle less that of the path's start.", "eV": {"r²SCAN+rVV10": 0.66, "HSE06-D3(BJ)": 0.64, "rev-vdW-DF2": 0.56, "RPBE": 0.48}, "agreement": "The slab's 3 methods with dispersion span 0.10 eV, or 15% of r²SCAN+rVV10's value.", "zero_point_term_to_add_eV": {"r²SCAN+rVV10": -0.03}}, {"quantity": "saddle's energy from the gas, for a later part of the step", "definition": "The energy of the saddle less that of the reactants apart. It's negative where the saddle lies below the gas's level.", "eV": {"r²SCAN+rVV10": -2.09, "HSE06-D3(BJ)": -1.88, "rev-vdW-DF2": -1.86, "RPBE": -1.18}, "agreement": "The slab's 3 methods with dispersion agree on the sign, and span 0.23 eV, or 11% of r²SCAN+rVV10's value. RPBE, without dispersion, has the same sign as r²SCAN+rVV10.", "zero_point_term_to_add_eV": {"r²SCAN+rVV10": 0.19}}, {"quantity": "reverse barrier, for a part of the step", "definition": "The energy of the saddle less that of the path's end.", "eV": {"r²SCAN+rVV10": 1.51, "HSE06-D3(BJ)": 1.37, "rev-vdW-DF2": 1.28, "RPBE": 0.9}, "agreement": "The slab's 3 methods with dispersion span 0.23 eV, or 15% of r²SCAN+rVV10's value.", "zero_point_term_to_add_eV": {"r²SCAN+rVV10": -0.02}}, {"quantity": "largest rise", "definition": "Each method's own largest rise from one state to a later one, between the reactants and the products, among the states that it calculated. In r²SCAN+rVV10 it's from the path's end to the products apart.", "eV": {"r²SCAN+rVV10": 3.03, "HSE06-D3(BJ)": 2.73, "rev-vdW-DF2": 2.63, "RPBE": 1.46}, "agreement": "The slab's 3 methods with dispersion span 0.40 eV, or 13% of r²SCAN+rVV10's value.", "zero_point_term_to_add_eV": {"r²SCAN+rVV10": -0.2}}, {"quantity": "reaction energy", "definition": "The energy of the products apart less that of the reactants apart. It's negative where the step releases energy. The surface after was relaxed from this path's end, and may not be in its lowest form.", "eV": {"r²SCAN+rVV10": -0.56, "HSE06-D3(BJ)": -0.52, "rev-vdW-DF2": -0.51, "RPBE": -0.61}, "agreement": "The slab's 3 methods with dispersion agree on the sign, and span 0.05 eV, or 9% of r²SCAN+rVV10's value. RPBE, without dispersion, has the same sign as r²SCAN+rVV10.", "zero_point_term_to_add_eV": {"r²SCAN+rVV10": 0.01}}, {"quantity": "reaction energy before anything leaves", "definition": "The energy of the path's end less that of the reactants apart.", "eV": {"r²SCAN+rVV10": -3.59, "HSE06-D3(BJ)": -3.25, "rev-vdW-DF2": -3.14, "RPBE": -2.08}, "agreement": "The slab's 3 methods with dispersion agree on the sign, and span 0.45 eV, or 13% of r²SCAN+rVV10's value. RPBE, without dispersion, has the same sign as r²SCAN+rVV10.", "zero_point_term_to_add_eV": {"r²SCAN+rVV10": 0.21}}, {"quantity": "desorption energy of what leaves", "definition": "The energy of the products apart less that of the path's end. It includes the surface's relaxation afterwards, and no barrier to it was searched for.", "eV": {"r²SCAN+rVV10": 3.03, "HSE06-D3(BJ)": 2.73, "rev-vdW-DF2": 2.63, "RPBE": 1.46}, "agreement": "The slab's 3 methods with dispersion agree on the sign, and span 0.40 eV, or 13% of r²SCAN+rVV10's value. RPBE, without dispersion, has the same sign as r²SCAN+rVV10.", "zero_point_term_to_add_eV": {"r²SCAN+rVV10": -0.2}}], "rate_constants": {"about": "log₁₀ of rates in s⁻¹ over one saddle at one site, by harmonic transition-state theory. Each takes its method's energies, and r²SCAN+rVV10's quantum vibrations of the atoms that the zero-point terms cover, with those under 50 cm⁻¹ raised to that. The spread is that of the methods with dispersion. It isn't the whole error, since tunnelling, other paths, anharmonic motion and the other atoms' entropy are left out. None is given where a barrier is too low for the theory, or from a molecule that the method binds by under 3kT. They haven't been checked against measurements, and aren't rates of growth or etching.", "tables": [{"of": "From the path's start over the saddle. The molecule can desorb instead, so this doesn't rank gases by how readily they react. That saddle is only a later part's, and an earlier one may lie higher. The products lie above this saddle, so the whole step can be far slower.", "rates": [{"celsius": 25, "log10_per_second": {"r²SCAN+rVV10": 2.2, "HSE06-D3(BJ)": 2.4, "rev-vdW-DF2": 3.8, "RPBE": 5.1}, "spread_in_decades": 1.6}, {"celsius": 250, "log10_per_second": {"r²SCAN+rVV10": 6.9, "HSE06-D3(BJ)": 7.1, "rev-vdW-DF2": 7.9, "RPBE": 8.6}, "spread_in_decades": 1.0}, {"celsius": 600, "log10_per_second": {"r²SCAN+rVV10": 9.5, "HSE06-D3(BJ)": 9.6, "rev-vdW-DF2": 10.1, "RPBE": 10.5}, "spread_in_decades": 0.6}]}, {"of": "Backwards from the path's end over the saddle. The molecule can desorb instead, so this doesn't rank gases by how readily they react. That saddle is only a later part's, and an earlier one may lie higher.", "rates": [{"celsius": 25, "log10_per_second": {"r²SCAN+rVV10": -11.6, "HSE06-D3(BJ)": -9.3, "rev-vdW-DF2": -7.9, "RPBE": -1.4}, "spread_in_decades": 3.7}, {"celsius": 250, "log10_per_second": {"r²SCAN+rVV10": -0.5, "HSE06-D3(BJ)": 0.8, "rev-vdW-DF2": 1.6, "RPBE": 5.3}, "spread_in_decades": 2.1}, {"celsius": 600, "log10_per_second": {"r²SCAN+rVV10": 5.5, "HSE06-D3(BJ)": 6.3, "rev-vdW-DF2": 6.7, "RPBE": 9.0}, "spread_in_decades": 1.2}]}]}, "notes": ["A separate search over sites and conformers found no product of this equation alone that lies more than 0.05 eV below this path's.", "In the potential, 9 of the 15 paths that were found reached the product with no saddle."], "states": {"about": "All of these are r²SCAN+rVV10's, unless a key names another method. An atom's number is its place in the cell, and a bonded neighbour is any atom within about 1.3 times the sum of the covalent radii, which at a saddle can be a mere contact. Energies count from the surface before the step, with any arriving gas far away. An imaginary wavenumber is from DFT's curvature along a direction that the optimiser's model gave, so its size is roughly a lower limit. Stiff vibrations are the harmonic ones above 1300 cm⁻¹, of the atoms around the reacting bonds alone. A slab's gap and edges are those of the whole thin slab at its k-points, surface states and underside included, so they aren't the material's own. Where a molecule has no bound empty level, its LUMO is a state of its box. The dipole is the whole cell's, and is positive where its positive end is on top. Bader's charges are from VASP's smooth valence density, in basins that critic2 found, and in tests lay up to 0.23 e from those of our DFT code (about 6% of Si's, and 10% of H's). ", "in_order": [{"state": "the surface before the step", "is": "a minimum", "lengths_Å": {"O173–Al151": 1.79}, "stiff_vibrations_per_cm": [2852, 3857], "bonded_neighbours_Å": {"Al151": "O173 1.79, O156 1.86, O162 1.90, O144 1.96, O136 1.98, O125 2.12", "O173": "H178 0.96, Al151 1.79"}, "bader_charges_e": {"Al151": 2.52, "O173": -1.42}, "gap_eV": {"r²SCAN+rVV10": 5.19, "HSE06-D3(BJ)": 6.15}, "band_edges_from_the_vacuum_eV": {"r²SCAN+rVV10": {"highest_filled": -6.53, "lowest_empty": -1.34}, "HSE06-D3(BJ)": {"highest_filled": -7.38, "lowest_empty": -1.23}}, "dipole_e_Å": 0.0}, {"state": "the first arriving gas", "is": "a molecule of HF", "lengths_Å": {"F181–H182": 0.92}, "stiff_vibrations_per_cm": [4055], "bonded_neighbours_Å": {"F181": "H182 0.92", "H182": "F181 0.92"}, "bader_charges_e": {"F181": -0.77, "H182": 0.77}, "homo_lumo_gap_eV": {"r²SCAN+rVV10": 9.72, "HSE06-D3(BJ)": 10.73}}, {"state": "the second arriving gas", "is": "a molecule of HF", "lengths_Å": {"F183–H184": 0.92}, "stiff_vibrations_per_cm": [4055], "bonded_neighbours_Å": {"F183": "H184 0.92", "H184": "F183 0.92"}, "bader_charges_e": {"F183": -0.77, "H184": 0.77}, "homo_lumo_gap_eV": {"r²SCAN+rVV10": 9.72, "HSE06-D3(BJ)": 10.73}}, {"state": "the path's start", "is": "a minimum", "energy_eV": -2.74, "lengths_Å": {"Al151–F181": 3.68, "F183–H182": 1.38, "O173–H184": 1.0, "F181–H182": 0.99, "F183–H184": 2.65, "O173–Al151": 1.93}, "stiff_vibrations_per_cm": [1661, 2705, 2734, 3097, 3695], "bonded_neighbours_Å": {"Al151": "O156 1.87, O144 1.88, O162 1.88, O173 1.93, O136 1.94, O125 1.94", "O173": "H178 0.97, H184 1.00, Al151 1.93", "F181": "H182 0.99", "H182": "F181 0.99", "F183": "Al147 1.76", "H184": "O173 1.00"}, "bader_charges_e": {"Al151": 2.52, "O173": -1.4, "F181": -0.8, "H182": 0.78, "F183": -0.85, "H184": 0.7, "sum over the atoms from the gas": -0.16}, "gap_eV": {"r²SCAN+rVV10": 5.12, "HSE06-D3(BJ)": 6.11}, "dipole_e_Å": -0.09, "other_bonds_since_the_reactants": "Al147–F183 formed"}, {"state": "the saddle", "is": "a saddle", "energy_eV": -2.09, "lengths_Å": {"Al151–F181": 4.15, "F183–H182": 1.44, "O173–H184": 0.97, "F181–H182": 0.98, "F183–H184": 3.63, "O173–Al151": 2.52}, "angles_deg": {"H182–F181–Al151": 69, "O173–Al151–F181": 38, "F181–H182–F183": 169, "H184–F183–H182": 33, "F183–H184–O173": 97, "Al151–O173–H184": 131}, "stiff_vibrations_per_cm": [1507, 2805, 2946, 3514, 3699], "bonded_neighbours_Å": {"Al151": "O144 1.85, O156 1.85, O162 1.87, O125 1.88, O136 1.91", "O173": "H184 0.97, H178 0.98", "F181": "H182 0.98", "H182": "F181 0.98", "F183": "Al147 1.76", "H184": "O173 0.97"}, "bader_charges_e": {"Al151": 2.51, "O173": -1.39, "F181": -0.82, "H182": 0.78, "F183": -0.85, "H184": 0.69}, "gap_eV": {"r²SCAN+rVV10": 5.14, "HSE06-D3(BJ)": 6.12}, "dipole_e_Å": -0.17, "other_bonds_since_the_reactants": "Al147–F183 formed"}, {"state": "the path's end", "is": "a minimum", "energy_eV": -3.59, "lengths_Å": {"Al151–F181": 1.85, "F183–H182": 1.04, "O173–H184": 0.97, "F181–H182": 1.3, "F183–H184": 3.98, "O173–Al151": 3.24}, "stiff_vibrations_per_cm": [1670, 2080, 2761, 3009, 3764], "bonded_neighbours_Å": {"Al151": "F181 1.85, O162 1.88, O156 1.89, O144 1.89, O136 1.94, O125 1.95", "O173": "H184 0.97, H178 1.01, Al150 1.92", "F181": "Al151 1.85", "H182": "F183 1.04", "F183": "H182 1.04, Al147 1.90", "H184": "O173 0.97"}, "bader_charges_e": {"Al151": 2.52, "O173": -1.37, "F181": -0.83, "H182": 0.77, "F183": -0.83, "H184": 0.66}, "gap_eV": {"r²SCAN+rVV10": 5.19, "HSE06-D3(BJ)": 6.16}, "dipole_e_Å": 0.02, "other_bonds_since_the_reactants": "Al147–F183 and Al150–O173 formed"}, {"state": "the surface after the step", "is": "a minimum", "lengths_Å": {"Al151–F181": 1.73}, "stiff_vibrations_per_cm": [2812], "bonded_neighbours_Å": {"Al151": "F181 1.73, O156 1.85, O162 1.90, O136 1.97, O144 1.98, O125 2.11", "F181": "Al151 1.73"}, "bader_charges_e": {"Al151": 2.53, "F181": -0.86}, "gap_eV": {"r²SCAN+rVV10": 5.21, "HSE06-D3(BJ)": 6.17}, "band_edges_from_the_vacuum_eV": {"r²SCAN+rVV10": {"highest_filled": -6.78, "lowest_empty": -1.58}, "HSE06-D3(BJ)": {"highest_filled": -7.64, "lowest_empty": -1.47}}, "dipole_e_Å": -0.17}, {"state": "the first leaving gas", "is": "a molecule of HF", "lengths_Å": {"F183–H182": 0.92}, "stiff_vibrations_per_cm": [4050], "bonded_neighbours_Å": {"H182": "F183 0.92", "F183": "H182 0.92"}, "bader_charges_e": {"H182": 0.77, "F183": -0.77}, "homo_lumo_gap_eV": {"r²SCAN+rVV10": 9.72, "HSE06-D3(BJ)": 10.73}}, {"state": "the second leaving gas", "is": "a molecule of H₂O", "lengths_Å": {"O173–H184": 0.96}, "stiff_vibrations_per_cm": [1629, 3778, 3881], "bonded_neighbours_Å": {"O173": "H184 0.96, H178 0.96", "H184": "O173 0.96"}, "bader_charges_e": {"O173": -1.22, "H184": 0.62}, "homo_lumo_gap_eV": {"r²SCAN+rVV10": 7.2, "HSE06-D3(BJ)": 7.95}}]}, "structures": {"about": "Positions in Å of the reacting groups and the atoms that hold them, with the vacuum along +z. The minima and saddles are r²SCAN+rVV10's. The slab is periodic in its plane, so two bonded atoms may be printed a cell apart.", "the path's start": "O125 6.96 1.37 15.02; O136 4.70 1.81 16.17; O144 6.37 3.78 16.21; Al147 5.61 5.54 16.91; Al150 3.11 1.01 16.64; Al151 6.52 2.01 16.81; O156 6.39 0.17 17.10; O162 8.36 2.03 17.20; O173 5.93 2.26 18.63; H178 5.87 1.34 18.94; F181 7.46 3.82 19.88; H182 7.03 4.51 19.31; F183 6.18 5.30 18.56; H184 6.55 2.77 19.23", "the saddle": "O125 6.98 1.36 14.99; O136 4.71 1.80 16.06; O144 6.36 3.77 16.22; Al147 5.61 5.53 16.93; Al150 3.16 1.04 16.72; Al151 6.51 1.99 16.70; O156 6.39 0.18 17.09; O162 8.30 2.05 17.23; O173 4.89 1.58 18.59; H178 5.35 0.72 18.61; F181 4.78 3.85 19.99; H182 5.37 4.47 19.51; F183 6.15 5.24 18.58; H184 4.84 1.98 19.48", "the path's end": "O125 6.96 1.36 15.03; O136 4.71 1.82 16.13; O144 6.37 3.81 16.14; Al147 5.60 5.51 16.79; Al150 3.16 1.00 16.84; Al151 6.52 2.04 16.81; O156 6.35 0.19 17.16; O162 8.36 2.03 17.18; O173 4.09 0.73 18.50; H178 4.96 0.31 18.22; F181 6.06 2.69 18.48; H182 6.26 3.97 18.56; F183 6.22 5.02 18.52; H184 4.36 1.52 18.98"}, "notes_on_the_results": {"doubts": ["At the path's start F183–H184 parted already. No saddle was located for that, and one may lie higher.", "Another proposed path, which might be lower, came to nothing in DFT. It reacted in another way first."]}, "run_times": ["search for the step's paths with the learned potential PET-MAD and D3(BJ) (184 atoms): 9,391 s on 16 vCPUs (AMD EPYC).", "starts for a second search with the learned potential PET-MAD and D3(BJ) (184 atoms): 609 s on 8 vCPUs (AMD EPYC).", "searches for saddles and their ends with a learned potential, and not DFT (184 atoms): 252 s on one shared H100.", "r²SCAN+rVV10 relaxation in VASP, with the learned potential PET-MAD choosing the steps, 9 runs (179 to 180 atoms): 415 to 1,169 s each on 32 vCPUs (AMD EPYC, Intel Xeon).", "r²SCAN+rVV10 single point in VASP, after a rough start in RPBE, 12 runs (179 to 184 atoms): 268 to 550 s each on 32 vCPUs (AMD EPYC, Intel Xeon).", "r²SCAN+rVV10 relaxation of a molecule in VASP, with the learned potential PET-MAD choosing the steps, 3 runs (2 to 3 atoms): 60 to 112 s each on 8 vCPUs (AMD EPYC).", "r²SCAN+rVV10 single point of a molecule in VASP, after a rough start in RPBE, 3 runs (2 to 3 atoms): 93 to 96 s each on 8 vCPUs (AMD EPYC).", "r²SCAN+rVV10 search for saddles and their ends in VASP, with the learned potential PET-MAD choosing the steps (184 atoms): 20,116 s on 32 vCPUs (AMD EPYC).", "search for the lowest product with the learned potential PET-MAD and D3(BJ), 2 runs (182 to 184 atoms): 451 to 500 s each on 16 vCPUs (Intel Xeon).", "first guesses at the step's saddles with the learned potential PET-MAD and D3(BJ) (182 atoms): 562 s on 16 vCPUs (AMD EPYC).", "relaxations with a learned potential, and not DFT (179 atoms): 33 s on one shared H100.", "checks of the proposed structures with the learned potential PET-MAD and D3(BJ) (182 atoms): 50 s on 8 vCPUs (Intel Xeon).", "relaxations with the learned potential PET-MAD and D3(BJ) (179 atoms): 52 s on 8 vCPUs (Intel Xeon).", "rev-vdW-DF2 single point of a molecule in VASP, after a rough start in RPBE, 3 runs (2 to 3 atoms): 34 to 42 s each on 8 vCPUs (AMD EPYC, Intel Xeon).", "RPBE single point of a molecule in VASP, after a rough start in RPBE, 3 runs (2 to 3 atoms): 20 to 22 s each on 8 vCPUs (AMD EPYC, Intel Xeon).", "HSE06-D3(BJ) single point of a molecule in VASP, after a rough start in RPBE, 3 runs (2 to 3 atoms): 28 to 34 s each on 8 vCPUs (AMD EPYC, Intel Xeon).", "rev-vdW-DF2 single point in VASP, after a rough start in RPBE, 5 runs (179 to 184 atoms): 270 to 345 s each on 16 vCPUs (AMD EPYC).", "RPBE single point in VASP, after a rough start in RPBE, 5 runs (179 to 184 atoms): 196 to 283 s each on 16 vCPUs (AMD EPYC, Intel Xeon).", "HSE06-D3(BJ) single point in VASP, after a rough start in RPBE, 5 runs (179 to 184 atoms): 509 to 1,306 s each on 32 vCPUs (AMD EPYC, Intel Xeon).", "r²SCAN+rVV10 force constants by finite differences in VASP, 5 runs (179 to 184 atoms): 5,623 to 11,217 s each on 32 vCPUs (AMD EPYC, Intel Xeon).", "r²SCAN+rVV10 force constants by finite differences in VASP, 3 runs (2 to 3 atoms): 263 to 310 s each on 8 vCPUs (AMD EPYC, Intel Xeon)."]}